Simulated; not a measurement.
{"formula": "BaSi2O5", "space_group": "Pnma", "property": "infrared spectrum", "method": {"name": "r²SCAN, from the harmonic vibrations at Γ and the Born charges", "program": "dft", "known_error": "In our tests of r²SCAN on 200 measured infrared and Raman lines of 41 crystals, half of the frequencies were within 1.6% and nine in ten within 7%, soft ones worst, but no intensity was compared with a measurement."}, "notes": ["By symmetry, the optical modes are 13Ag + 11B1g + 13B2g + 11B3g, seen in Raman spectra alone; 12B1u + 10B2u + 12B3u, seen in infrared spectra alone; and 11Au, seen in neither.", "Only a few kinds of bond are examined in naming a mode's motion, so it may also stretch others.", "The lines are at their harmonic, transverse frequencies. Stability away from Γ wasn't calculated. Intensities are areas, averaged over directions and for a mole of the formula as it's written. A relative one has the largest as 100, and is null where symmetry forbids the line. Brackets give the direction of the field that is absorbed. Only the main shares of the kinetic energy are given.", "The remaining notes are on the crystal's structure and ground state.", "A crystal with this formula and space group has been made, but this one began from another, predicted structure, and needn't have the same arrangement of atoms.", "The gap in r²SCAN is typically 20 to 30% too narrow, by our tests."], "caution": "Some of these results are doubtful; see the notes after them.", "values": {"infrared_active_lines": 34, "strongest_line_cm-1": 1035, "its_intensity_km_per_mol": 1295, "total_intensity_km_per_mol": 5107, "highest_polar_longitudinal_frequency_cm-1": 1137, "lines": [{"frequency_cm-1": 33, "symmetry": "Au", "relative_intensity": null, "raman_active": false, "kinetic_energy": "O 49%, Ba 34%, Si 17%"}, {"frequency_cm-1": 48, "symmetry": "Ag", "relative_intensity": null, "raman_active": true, "kinetic_energy": "Ba 59%, O 25%, Si 16%"}, {"frequency_cm-1": 55, "symmetry": "B1u (∥ c)", "relative_intensity": 0, "raman_active": false, "kinetic_energy": "Ba 97%"}, {"frequency_cm-1": 61, "symmetry": "B3g", "relative_intensity": null, "raman_active": true, "kinetic_energy": "O 73%, Si 26%"}, {"frequency_cm-1": 64, "symmetry": "B2g", "relative_intensity": null, "raman_active": true, "kinetic_energy": "Ba 93%"}, {"frequency_cm-1": 67, "symmetry": "B1g", "relative_intensity": null, "raman_active": true, "kinetic_energy": "O 54%, Si 40%"}, {"frequency_cm-1": 70, "symmetry": "Ag", "relative_intensity": null, "raman_active": true, "kinetic_energy": "Ba 82%"}, {"frequency_cm-1": 72, "symmetry": "B3u (∥ a)", "relative_intensity": 4, "raman_active": false, "kinetic_energy": "Ba 57%, O 28%, Si 16%"}, {"frequency_cm-1": 80, "symmetry": "Au", "relative_intensity": null, "raman_active": false, "kinetic_energy": "Ba 61%, O 29%"}, {"frequency_cm-1": 85, "symmetry": "B2g", "relative_intensity": null, "raman_active": true, "kinetic_energy": "Ba 86%"}, {"frequency_cm-1": 86, "symmetry": "Ag", "relative_intensity": null, "raman_active": true, "kinetic_energy": "O 40%, Ba 35%, Si 25%"}, {"frequency_cm-1": 95, "symmetry": "B2u (∥ b)", "relative_intensity": 3, "raman_active": false, "kinetic_energy": "O 44%, Ba 32%, Si 24%"}, {"frequency_cm-1": 111, "symmetry": "B3g", "relative_intensity": null, "raman_active": true, "kinetic_energy": "Ba 94%"}, {"frequency_cm-1": 115, "symmetry": "B3u (∥ a)", "relative_intensity": 3, "raman_active": false, "kinetic_energy": "Ba 72%, O 22%"}, {"frequency_cm-1": 117, "symmetry": "B2g", "relative_intensity": null, "raman_active": true, "kinetic_energy": "O 56%, Si 32%"}, {"frequency_cm-1": 119, "symmetry": "B2u (∥ b)", "relative_intensity": 2, "raman_active": false, "kinetic_energy": "O 68%, Si 18%"}, {"frequency_cm-1": 129, "symmetry": "B1u (∥ c)", "relative_intensity": 7, "raman_active": false, "kinetic_energy": "O 45%, Ba 42%"}, {"frequency_cm-1": 132, "symmetry": "B1g", "relative_intensity": null, "raman_active": true, "kinetic_energy": "Ba 91%"}, {"frequency_cm-1": 144, "symmetry": "B1g", "relative_intensity": null, "raman_active": true, "kinetic_energy": "O 83%, Si 17%"}, {"frequency_cm-1": 148, "symmetry": "B3u (∥ a)", "relative_intensity": 1, "raman_active": false, "kinetic_energy": "O 93%"}, {"frequency_cm-1": 153, "symmetry": "Ag", "relative_intensity": null, "raman_active": true, "kinetic_energy": "O 89%"}, {"frequency_cm-1": 158, "symmetry": "B1g", "relative_intensity": null, "raman_active": true, "kinetic_energy": "O 68%, Si 31%"}, {"frequency_cm-1": 160, "symmetry": "Ag", "relative_intensity": null, "raman_active": true, "kinetic_energy": "O 75%"}, {"frequency_cm-1": 162, "symmetry": "B2u (∥ b)", "relative_intensity": 0, "raman_active": false, "kinetic_energy": "O 72%, Si 25%"}, {"frequency_cm-1": 166, "symmetry": "B2g", "relative_intensity": null, "raman_active": true, "kinetic_energy": "O 79%"}, {"frequency_cm-1": 170, "symmetry": "B1u (∥ c)", "relative_intensity": 4, "raman_active": false, "kinetic_energy": "O 83%"}, {"frequency_cm-1": 214, "symmetry": "B3u (∥ a)", "relative_intensity": 0, "raman_active": false, "kinetic_energy": "O 67%, Si 17%, Ba 16%"}, {"frequency_cm-1": 226, "symmetry": "Au", "relative_intensity": null, "raman_active": false, "kinetic_energy": "O 71%, Si 25%"}, {"frequency_cm-1": 236, "symmetry": "B3g", "relative_intensity": null, "raman_active": true, "kinetic_energy": "O 61%, Si 36%"}, {"frequency_cm-1": 245, "symmetry": "Au", "relative_intensity": null, "raman_active": false, "kinetic_energy": "O 82%, Si 18%"}, {"frequency_cm-1": 251, "symmetry": "B1u (∥ c)", "relative_intensity": 0, "raman_active": false, "kinetic_energy": "O 91%"}, {"frequency_cm-1": 257, "symmetry": "B2g", "relative_intensity": null, "raman_active": true, "kinetic_energy": "O 92%"}, {"frequency_cm-1": 265, "symmetry": "B3g", "relative_intensity": null, "raman_active": true, "kinetic_energy": "O 93%"}, {"frequency_cm-1": 284, "symmetry": "Ag", "relative_intensity": null, "raman_active": true, "kinetic_energy": "O 95%"}, {"frequency_cm-1": 287, "symmetry": "B3u (∥ a)", "relative_intensity": 1, "raman_active": false, "kinetic_energy": "O 96%"}, {"frequency_cm-1": 302, "symmetry": "B2g", "relative_intensity": null, "raman_active": true, "kinetic_energy": "O 95%"}, {"frequency_cm-1": 313, "symmetry": "B1u (∥ c)", "relative_intensity": 2, "raman_active": false, "kinetic_energy": "O 93%"}, {"frequency_cm-1": 316, "symmetry": "B2u (∥ b)", "relative_intensity": 17, "raman_active": false, "kinetic_energy": "O 91%"}, {"frequency_cm-1": 320, "symmetry": "B1g", "relative_intensity": null, "raman_active": true, "kinetic_energy": "O 93%"}, {"frequency_cm-1": 329, "symmetry": "Ag", "relative_intensity": null, "raman_active": true, "kinetic_energy": "O 78%, Si 22%"}, {"frequency_cm-1": 337, "symmetry": "B3u (∥ a)", "relative_intensity": 0, "raman_active": false, "kinetic_energy": "O 75%, Si 25%"}, {"frequency_cm-1": 379, "symmetry": "Au", "relative_intensity": null, "raman_active": false, "kinetic_energy": "O 56%, Si 44%"}, {"frequency_cm-1": 380, "symmetry": "B3g", "relative_intensity": null, "raman_active": true, "kinetic_energy": "O 57%, Si 43%"}, {"frequency_cm-1": 395, "symmetry": "Au", "relative_intensity": null, "raman_active": false, "kinetic_energy": "O 84%, Si 16%"}, {"frequency_cm-1": 399, "symmetry": "B3g", "relative_intensity": null, "raman_active": true, "kinetic_energy": "O 83%, Si 16%"}, {"frequency_cm-1": 408, "symmetry": "Ag", "relative_intensity": null, "raman_active": true, "kinetic_energy": "O 77%, Si 23%"}, {"frequency_cm-1": 410, "symmetry": "B2u (∥ b)", "relative_intensity": 4, "raman_active": false, "kinetic_energy": "O 61%, Si 39%"}, {"frequency_cm-1": 410, "symmetry": "B1g", "relative_intensity": null, "raman_active": true, "kinetic_energy": "O 62%, Si 38%"}, {"frequency_cm-1": 416, "symmetry": "B3u (∥ a)", "relative_intensity": 24, "raman_active": false, "kinetic_energy": "O 77%, Si 23%"}, {"frequency_cm-1": 421, "symmetry": "B2u (∥ b)", "relative_intensity": 0, "raman_active": false, "kinetic_energy": "O 54%, Si 46%"}, {"frequency_cm-1": 425, "symmetry": "B2g", "relative_intensity": null, "raman_active": true, "kinetic_energy": "O 90%"}, {"frequency_cm-1": 427, "symmetry": "B1g", "relative_intensity": null, "raman_active": true, "kinetic_energy": "O 55%, Si 45%"}, {"frequency_cm-1": 431, "symmetry": "B1u (∥ c)", "relative_intensity": 0, "raman_active": false, "kinetic_energy": "O 89%"}, {"frequency_cm-1": 458, "symmetry": "Ag", "relative_intensity": null, "raman_active": true, "kinetic_energy": "O 74%, Si 26%"}, {"frequency_cm-1": 459, "symmetry": "B3u (∥ a)", "relative_intensity": 10, "raman_active": false, "kinetic_energy": "O 78%, Si 22%"}, {"frequency_cm-1": 504, "symmetry": "Au", "relative_intensity": null, "raman_active": false, "kinetic_energy": "O 69%, Si 31%"}, {"frequency_cm-1": 506, "symmetry": "B3g", "relative_intensity": null, "raman_active": true, "kinetic_energy": "O 69%, Si 31%"}, {"frequency_cm-1": 514, "symmetry": "B2g", "relative_intensity": null, "raman_active": true, "kinetic_energy": "O 85%, Si 15%"}, {"frequency_cm-1": 517, "symmetry": "B1u (∥ c)", "relative_intensity": 3, "raman_active": false, "kinetic_energy": "O 86%"}, {"frequency_cm-1": 552, "symmetry": "B2g", "relative_intensity": null, "raman_active": true, "kinetic_energy": "O 65%, Si 35%"}, {"frequency_cm-1": 554, "symmetry": "B1u (∥ c)", "relative_intensity": 0, "raman_active": false, "kinetic_energy": "O 64%, Si 36%"}, {"frequency_cm-1": 563, "symmetry": "B3u (∥ a)", "relative_intensity": 1, "raman_active": false, "kinetic_energy": "O 69%, Si 31%"}, {"frequency_cm-1": 563, "symmetry": "Ag", "relative_intensity": null, "raman_active": true, "kinetic_energy": "O 69%, Si 31%"}, {"frequency_cm-1": 643, "symmetry": "B1u (∥ c)", "relative_intensity": 2, "raman_active": false, "kinetic_energy": "Si 54%, O 46%"}, {"frequency_cm-1": 646, "symmetry": "B2g", "relative_intensity": null, "raman_active": true, "kinetic_energy": "Si 52%, O 48%"}, {"frequency_cm-1": 661, "symmetry": "B2u (∥ b)", "relative_intensity": 36, "raman_active": false, "kinetic_energy": "O 68%, Si 32%"}, {"frequency_cm-1": 663, "symmetry": "B1g", "relative_intensity": null, "raman_active": true, "kinetic_energy": "O 68%, Si 32%"}, {"frequency_cm-1": 802, "symmetry": "Au", "relative_intensity": null, "raman_active": false, "kinetic_energy": "Si 74%, O 26%", "motion": "stretches Si–O"}, {"frequency_cm-1": 802, "symmetry": "B3g", "relative_intensity": null, "raman_active": true, "kinetic_energy": "Si 74%, O 26%", "motion": "stretches Si–O"}, {"frequency_cm-1": 819, "symmetry": "Ag", "relative_intensity": null, "raman_active": true, "kinetic_energy": "Si 65%, O 35%", "motion": "stretches Si–O"}, {"frequency_cm-1": 822, "symmetry": "B3u (∥ a)", "relative_intensity": 0, "raman_active": false, "kinetic_energy": "Si 64%, O 36%", "motion": "stretches Si–O"}, {"frequency_cm-1": 822, "symmetry": "B1u (∥ c)", "relative_intensity": 8, "raman_active": false, "kinetic_energy": "Si 72%, O 28%", "motion": "stretches Si–O"}, {"frequency_cm-1": 828, "symmetry": "B2g", "relative_intensity": null, "raman_active": true, "kinetic_energy": "Si 71%, O 29%", "motion": "stretches Si–O"}, {"frequency_cm-1": 935, "symmetry": "Au", "relative_intensity": null, "raman_active": false, "kinetic_energy": "O 88%", "motion": "stretches Si–O"}, {"frequency_cm-1": 936, "symmetry": "B3g", "relative_intensity": null, "raman_active": true, "kinetic_energy": "O 88%", "motion": "stretches Si–O"}, {"frequency_cm-1": 938, "symmetry": "B2u (∥ b)", "relative_intensity": 0, "raman_active": false, "kinetic_energy": "O 72%, Si 28%", "motion": "stretches Si–O"}, {"frequency_cm-1": 938, "symmetry": "B1g", "relative_intensity": null, "raman_active": true, "kinetic_energy": "O 72%, Si 28%", "motion": "stretches Si–O"}, {"frequency_cm-1": 941, "symmetry": "Ag", "relative_intensity": null, "raman_active": true, "kinetic_energy": "O 72%, Si 28%", "motion": "stretches Si–O"}, {"frequency_cm-1": 941, "symmetry": "B3u (∥ a)", "relative_intensity": 92, "raman_active": false, "kinetic_energy": "O 72%, Si 28%", "motion": "stretches Si–O"}, {"frequency_cm-1": 976, "symmetry": "B1u (∥ c)", "relative_intensity": 7, "raman_active": false, "kinetic_energy": "O 86%", "motion": "stretches Si–O"}, {"frequency_cm-1": 978, "symmetry": "B2g", "relative_intensity": null, "raman_active": true, "kinetic_energy": "O 89%", "motion": "stretches Si–O"}, {"frequency_cm-1": 983, "symmetry": "Au", "relative_intensity": null, "raman_active": false, "kinetic_energy": "O 78%, Si 22%", "motion": "stretches Si–O"}, {"frequency_cm-1": 988, "symmetry": "B3g", "relative_intensity": null, "raman_active": true, "kinetic_energy": "O 82%, Si 18%", "motion": "stretches Si–O"}, {"frequency_cm-1": 1025, "symmetry": "B2u (∥ b)", "relative_intensity": 12, "raman_active": false, "kinetic_energy": "O 57%, Si 43%", "motion": "stretches Si–O"}, {"frequency_cm-1": 1034, "symmetry": "B1g", "relative_intensity": null, "raman_active": true, "kinetic_energy": "O 57%, Si 43%", "motion": "stretches Si–O"}, {"frequency_cm-1": 1035, "symmetry": "B1u (∥ c)", "relative_intensity": 100, "raman_active": false, "kinetic_energy": "O 59%, Si 41%", "motion": "stretches Si–O"}, {"frequency_cm-1": 1061, "symmetry": "Au", "relative_intensity": null, "raman_active": false, "kinetic_energy": "O 70%, Si 30%", "motion": "stretches Si–O"}, {"frequency_cm-1": 1071, "symmetry": "B3g", "relative_intensity": null, "raman_active": true, "kinetic_energy": "O 67%, Si 33%", "motion": "stretches Si–O"}, {"frequency_cm-1": 1075, "symmetry": "B2u (∥ b)", "relative_intensity": 40, "raman_active": false, "kinetic_energy": "O 83%, Si 17%", "motion": "stretches Si–O"}, {"frequency_cm-1": 1076, "symmetry": "Ag", "relative_intensity": null, "raman_active": true, "kinetic_energy": "O 58%, Si 42%", "motion": "stretches Si–O"}, {"frequency_cm-1": 1077, "symmetry": "B1g", "relative_intensity": null, "raman_active": true, "kinetic_energy": "O 83%, Si 17%", "motion": "stretches Si–O"}, {"frequency_cm-1": 1085, "symmetry": "B3u (∥ a)", "relative_intensity": 10, "raman_active": false, "kinetic_energy": "O 58%, Si 42%", "motion": "stretches Si–O"}, {"frequency_cm-1": 1130, "symmetry": "B2g", "relative_intensity": null, "raman_active": true, "kinetic_energy": "O 55%, Si 45%", "motion": "stretches Si–O"}]}, "structure": {"cell": {"a": 5.115, "b": 7.469, "c": 13.249}, "sites": [["Ba", "4c", 0.1933, 0.25, 0.038], ["Si", "8d", 0.1892, 0.0391, 0.3019], ["O", "4c", 0.1532, 0.25, 0.2696], ["O", "8d", 0.1041, 0.0425, 0.7187], ["O", "8d", 0.2186, 0.5205, 0.9154]], "relaxed_in": "r²SCAN", "starting_structure": "a calculated one from the Alexandria database"}, "ground_state": {"method": "r²SCAN", "program": "dft", "energy_above_hull_meV_per_atom": 94, "magnetic_order": "none"}, "notes_on_the_results": {"notes": ["The second strongest line, at 941 cm⁻¹, is 92% as strong as the strongest, so a small error could make them change places.", "The Born charges, as means over directions and each element's atoms, are 2.59 for Ba, 3.02 for Si and −1.72 for O. A line's dipole needn't follow from the mean Born charges, since their principal values run from −2.62 to −1.13 for O.", "The remaining notes are on the crystal's structure and ground state.", "The crystal lies 94 meV per atom above another structure of this formula, a measured one (COD 9000082) in space group Pnma too but with its atoms arranged differently."]}, "run_times": {"this_property": ["r²SCAN DFPT Γ-point phonons, permittivity and Born charges with their ground state (32 atoms, 24 k-points, further k-points of its own for the field's response): 68 s on 16 vCPUs (AMD EPYC)."]}}